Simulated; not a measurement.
{"molecule": "P(OMe)", "what": "The cross section and rate for the ionisation of methoxophosphorus by electrons, with its polarisability, in the gas", "formula": "CH3OP", "ligands": {"OMe": "methoxo"}, "about": "Each species is calculated as one molecule in vacuum, in its lowest form found. Molecules are chosen to fill series, and some have never been made.", "series": ["The ions of M(OMe), in the gas", "The ions of PX, in the gas", "The ions of PHₙ(OMe), in the gas", "The ions of P(OMe)ₙ, in the gas"], "method": {"structure": "The lowest form found of the neutral, a triplet, from starts that the learned potential OrbMol-v2 proposed. It was relaxed in ωB97X-D3(BJ), in PySCF.", "cross_section": "The binary-encounter-Bethe (BEB) model of Kim and Rudd (Phys. Rev. A 50, 3954), a formula with no fitted constant, on the binding and kinetic energies of Hartree–Fock orbitals from PySCF 2.15.1. Those are in def2-TZVP. The level with the largest share (96%) of the orbital that ωB97X-D3(BJ)'s ion lacks is moved to ωB97M-V's vertical ionisation energy, as is any that lies above that, and the others keep Hartree–Fock's energies, which are often too deep. The rates depend strongly on those levels, so they're rougher than the peak. It's the total over all the ions that a collision gives, but leaves out excitation followed by autoionisation. Orbitals of like energies are listed together. Atoms beyond Ne have that basis uncontracted, and SBKJC core potentials, after Huo and Kim (Chem. Phys. Lett. 319, 576). Ionisation from those cores is left out.", "on_G₀W₀'s_levels": "The same sum, on ωB97X-D3(BJ)'s orbitals in that basis, with their binding energies from PySCF's G₀W₀ (density-fitted, by analytic continuation), and with no level moved. Each estimates a band of the photoelectron spectrum, without spin–orbit coupling, though beyond about 20 eV a real band often breaks up into satellites. Levels that DFT puts deeper than 40 eV only keep DFT's energies, and are marked so. A level's make-up is Löwdin's, in the free atoms' orbitals. Each spin has levels of its own, which only roughly stand for the ion's multiplets.", "dipole_and_polarisability": "ωB97M-V without its VV10 term, in PySCF, with all electrons in x2c-TZVPPall and diffuse functions. The polarisability is the electronic part alone, from the dipole in small static fields."}, "checks_against_measurements": ["On 13 measured peak cross sections of main-group molecules (etchants, CO2 and halides of Si, Ga, Ge and Sn), BEB on Hartree–Fock's levels is off by a mean of 1.54 Å² (20.6%), and it misses the limits that were set beforehand (20% in values, 50% in their differences, and 85% of those with the right sign). Its mean signed error is -9.8%, and its largest is 3.71 Å². Its differences between related molecules are 38% off, and 10 of the 11 that are clearly not zero have the right sign. On those 13, BEB on G₀W₀'s levels is off by 22.7%, and misses the limits too. On 7 more (alcohols, oxides of nitrogen and C2H2), which are too few to judge, the two are off by 12.5% and 20.6%, or 16.1% and 19.5% with a rough value for SiMe4.", "The rates, and the cross sections away from the peak, aren't checked.", "On 240 measured photoelectron bands up to 20 eV, of 50 small closed-shell molecules with no metal (matched in order), G₀W₀ is off by a mean of 0.24 eV (1.6%) and at most 1.0 eV, which passes the limit of 3% that was set beforehand. On 58 measured first bands of closed shells, many with heavy atoms, G₀W₀ is off by a mean of 0.15 eV (1.3%) and at most 0.5 eV, which passes the limit of 3% that was set beforehand. Radicals' aren't checked.", "On 16 measured polarisabilities (of hydrides, halides, three metallocenes and OsO4), ωB97M-V is off by a mean of 0.31 Å³ (3.6%), which passes the limit of 6% that was set beforehand, as do its trends. It had no case like this one, so this counts as unchecked."], "vertical_ionisation_energy_eV": {"ωB97M-V": 8.14, "PBE0-D3(BJ)": 8.35, "r²SCAN-D4": 8.34, "B2GP-PLYP-D3(BJ)": 8.19, "CCSD(T)": 8.23}, "Hartree–Fock_orbitals_[binding_eV,kinetic_eV,electrons]": [[9.1, 25.9, 1, "moved to the ionisation energy"], [9.6, 22.0, 1], [12.5, 31.8, 1], [12.9, 48.9, 1], [13.9, 42.3, 2], [14.6, 35.7, 1], [16.4, 34.7, 1], [17.1, 39.2, 1], [17.4, 33.7, 1], [17.6, 39.8, 1], [18.0, 39.1, 1], [19.8, 39.5, 1], [21.9, 30.8, 1], [26.1, 39.1, 2], [37.6, 67.9, 2], [307.3, 436.0, 2], [560.0, 794.4, 2]], "BEB_cross_section_Å²": {"10 eV": 0.272, "12 eV": 0.693, "15 eV": 1.44, "20 eV": 2.94, "30 eV": 5.28, "50 eV": 7.19, "70 eV": 7.59, "100 eV": 7.38, "200 eV": 5.86, "500 eV": 3.44, "1000 eV": 2.08}, "its_peak": {"eV": 74, "Å²": 7.6}, "BEB_rate_coefficient_for_Maxwellian_electrons_m³_per_s": {"kT = 2 eV": {"value": 3.5e-16, "with_the_methods'_highest_and_lowest_ionisation_energies": [3.2e-16, 3.5e-16]}, "kT = 3 eV": {"value": 2.2e-15, "with_the_methods'_highest_and_lowest_ionisation_energies": [2.1e-15, 2.2e-15]}, "kT = 5 eV": {"value": 1.2e-14, "with_the_methods'_highest_and_lowest_ionisation_energies": [1.1e-14, 1.2e-14]}, "kT = 10 eV": {"value": 5.5e-14, "with_the_methods'_highest_and_lowest_ionisation_energies": [5.4e-14, 5.5e-14]}}, "on_G₀W₀'s_levels": {"G₀W₀_levels_[binding_eV,kinetic_eV,electrons,make-up]": [[8.4, 27.8, 1, "80% P 3p"], [9.0, 22.8, 1, "88% P 3p"], [12.0, 49.2, 1, "61% O 2p"], [12.1, 42.4, 1, "44% O 2p"], [12.8, 45.0, 2, "46% O 2p"], [14.0, 32.1, 1, "37% P 3s"], [15.3, 33.9, 1, "31% P 3s, 21% O 2p"], [16.2, 38.5, 2, "39% C 2p, 34% O 2p"], [16.4, 34.2, 2, "44% C 2p, 28% O 2p"], [18.6, 37.9, 1, "35% O 2p, 25% P 3s"], [19.3, 32.7, 1, "40% P 3s, 21% O 2p"], [23.5, 40.4, 2, "36% C 2s, 26% H 1s"], [32.2, 68.1, 2, "66% O 2s"], [281.3, 435.6, 2, "99% C 1s", "DFT's"], [523.8, 793.8, 2, "100% O 1s", "DFT's"]], "BEB_cross_section_Å²": {"10 eV": 0.293, "12 eV": 0.721, "15 eV": 1.61, "20 eV": 3.34, "30 eV": 5.9, "50 eV": 7.93, "70 eV": 8.32, "100 eV": 8.05, "200 eV": 6.35, "500 eV": 3.71, "1000 eV": 2.25}, "its_peak": {"eV": 72, "Å²": 8.32}, "BEB_rate_coefficient_for_Maxwellian_electrons_m³_per_s": {"kT = 2 eV": 3.8e-16, "kT = 3 eV": 2.4e-15, "kT = 5 eV": 1.3e-14, "kT = 10 eV": 6.2e-14}, "agreement": "Its first level, at 8.37 eV, is 3% above ωB97M-V's vertical ionisation energy. Its peak is 10% above that on Hartree–Fock's levels, and its rate at kT = 3 eV is 10% above theirs."}, "in_ωB97M-V": {"dipole_moment_D": 1.77, "mean_polarisability_Å³": 6.82}, "atoms_in_ωB97X-D3(BJ)_Å": "P 0.000 0.000 0.000; C -0.916 1.709 -1.830; O -0.791 0.363 -1.369; H -1.488 1.678 -2.757; H -1.444 2.319 -1.092; H 0.070 2.141 -2.022", "run_times": ["ωB97X-D3(BJ) relaxations of a neutral species, with its vibrations, and its single points in four functionals and with spin–orbit coupling, and its ions at that structure, its Hartree–Fock orbitals and its dipole in small fields, in PySCF (6 atoms): 169 s on 4 vCPUs (AMD EPYC).", "ωB97X-D3(BJ) single points of a neutral and its cation, with the neutral's Hartree–Fock orbitals and G0W0 levels, in PySCF (6 atoms): 28 s on 4 vCPUs (AMD EPYC)."]}